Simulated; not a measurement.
{"formula": "Gd2Ge2O7", "space_group": "C2/m", "property": "magnetic ordering temperature, exchange couplings and magnons", "method": {"name": "r²SCAN fit to collinear orders' energies, with a classical Monte Carlo", "program": "The DFT code and UppASD 6.0.2", "known_error": "Our tests had too few crystals with such spins to give its error."}, "notes": ["These values belong to the calculated collinear order, which may well not be the real one, and another order would have others.", "The couplings are from the energies of collinear orders, with the relaxed crystal held. 16 runs were made, in cells of up to 22 atoms. The k-meshes have 30 to 60 points.", "The Curie–Weiss temperature is much rougher than an ordering temperature, and can have the wrong sign where couplings compete.", "A coupling's neighbours are the number of such pairs that an atom of its first site has, on average.", "With the same couplings, quantum spins S would have mean-field and Curie–Weiss temperatures (S + 1)/S times as large as these classical ones.", "The model leaves out the spins' dipolar energy, which matters where they order at a few kelvin.", "The remaining notes are on the crystal's structure and ground state.", "The gap in r²SCAN is typically 20 to 30% too narrow, by our tests.", "r²SCAN can choose the wrong magnetic order, or give one to a crystal that really has none."], "caution": "Some of these results are doubtful; see the notes after them.", "structure": {"cell": {"a": 7.114, "b": 9.245, "c": 4.968, "beta": 101.85}, "sites": [["Gd", "4g", 0, 0.3043, 0], ["Ge", "4i", 0.2268, 0, 0.4124], ["O", "2c", 0, 0, 0.5], ["O", "4i", 0.3937, 0, 0.7232], ["O", "8j", 0.2405, 0.1559, 0.2171]], "relaxed_in": "r²SCAN", "starting_structure": "a calculated one from the Alexandria database"}, "values": {"neel_temperature_K": 3.5, "mean_field_temperature_K": 8.9, "curie_weiss_temperature_K": -8.8, "model_keeps_the_order": null, "magnon_bandwidth_meV": null, "mean_spins_with_what_they_induce_μB": {"Gd": 7.0}, "chief_couplings": [{"pair": "Gd–Gd", "distance_Å": 3.62, "neighbours": 1, "spins": "opposed", "J_meV": -0.83}, {"pair": "Gd–Gd", "distance_Å": 3.7, "neighbours": 2, "spins": "opposed", "J_meV": -0.71}, {"pair": "Gd–Gd", "distance_Å": 4.97, "neighbours": 2, "spins": "parallel", "J_meV": -0.01}, {"pair": "Gd–Gd", "distance_Å": 5.63, "neighbours": 1, "spins": "opposed", "J_meV": -0.02}, {"pair": "Gd–Gd", "distance_Å": 5.83, "neighbours": 4, "spins": "parallel", "J_meV": 0.01}, {"pair": "Gd–Gd", "distance_Å": 6.15, "neighbours": 2, "spins": "opposed", "J_meV": 0.0}]}, "ground_state": {"method": "r²SCAN", "program": "dft", "energy_above_hull_meV_per_atom": 18, "magnetic_order": "antiferromagnetic"}, "notes_on_the_results": {"notes": ["They are fitted to E = −Σ J e·e over pairs of unit vectors, so a positive J favours parallel spins. There are 7 couplings, out to 6.1 Å, which take in those of longer bonds. Of the couplings, 1 is too small to tell from none, and taken as none. The fit misses the energies by 0.00 meV per spin, where those energies span 2.3 meV per spin.", "All of one atom's couplings add up to: Gd +2.28 meV. In such a sum each counts as positive where it favours this order. In the model, parallel spins lie 2.3 meV per spin above this order, with the structure held.", "Cooled in UppASD, the model ends in another collinear order, under 0.01 meV per spin below this order. That gain is 0.3% of the cooled state's energy. In that state the Gd–Gd pairs at 4.97 Å that are parallel in this order have a mean cosine of −1.00, and the Gd–Gd pairs at 6.15 Å that are opposed in this order have a mean cosine of +1.00. The gain is under twice what the fit misses its own energies by, so it doesn't show which state is really lower.", "In a classical Monte Carlo (UppASD) the cooled state orders at 3.5 K, against 8.9 K in mean field. That state isn't the collinear order that was calculated, but is nearly level with it and has no net moment either, so its temperatures are taken for the crystal's. In one direction its order has next to no stiffness, since its layers or chains are hardly coupled or since couplings cancel, and a lone layer or chain of such spins never quite orders. So the Monte Carlo's figure is only an estimate: the temperature at which the order spreads across the finite sample that was simulated, or across one of its layers. Whether and where the real crystal orders would depend on its anisotropy and on quantum fluctuations, which are left out.", "The remaining notes are on the crystal's structure and ground state.", "The crystal lies 18 meV per atom above another structure of this formula, one from OQMD in space group P4_12_12.", "Another structure of this formula, a measured one (COD 1528084) in space group P1, lies 11 meV per atom below the crystal."]}, "run_times": {"this_property": ["r²SCAN single point, 11 runs (spin-polarised): from 11 s (11 atoms, 60 k-points) to 23 s (22 atoms, 36 k-points) on 4 vCPUs (AMD EPYC), summing to 3.4 min.", "r²SCAN single point, 5 runs (22 atoms, spin-polarised): from 9 s to 11 s (both of those: 36 k-points) on 16 vCPUs (AMD EPYC), summing to 51 s.", "UppASD, classical Heisenberg Monte Carlo temperature scan with the model's ground state (2 spins and 12 couplings per cell, supercells of some thousands of spins): 35 s on 16 vCPUs (Intel Xeon).", "Together these used 36 vCPU-minutes."]}}